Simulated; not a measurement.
{"material": "amorphous Si₇₄B₂₆ oxide", "nominal_atomic_percent": {"B": 9.06, "O": 65.16, "Si": 25.78}, "how_its_cells_were_made": "The learned potential PET-MAD-S 1.6 cooled 6 melts of about 100 atoms (starting temperature 4500 K) at 120 K/ps, with its pressure corrected to DFT's, to 45% of their starting temperature, and then to 300 K in a few ps. VASP, in r²SCAN+rVV10 without spin, then relaxed each glass's atoms and volume at 0 K. Springs kept the hot anions from pairing. So fast a quench leaves more disorder than a real glass has, and the composition may really crystallise or unmix.", "caution": "Some of these results are doubtful; see the notes after them.", "cell": "Number 4 of 6. One cell's values scatter about the glass's.", "atoms_in_the_cell": {"B": 8, "O": 64, "Si": 26}, "structure": {"method": "A learned potential's quench, last relaxed in r²SCAN+rVV10 by our DFT code.", "cubic_cell_side_angstrom": 11.53, "positions_angstrom": {"B": [[8.28, 1.91, 1.31], [9.23, 3.96, 5.24], [0.91, 2.04, 3.03], [7.11, 11.45, 0.07], [10.79, 9.84, 3.13], [4.88, 3.02, 4.36], [10.1, 9.96, 7.3], [4.4, 8.96, 3.76]], "O": [[11.09, 0.75, 0.72], [0.19, 10.13, 2.22], [5.59, 9.92, 9.1], [3.68, 10.36, 7.14], [10.2, 3.1, 4.85], [4.76, 2.53, 10.75], [11.5, 2.75, 2.34], [2.2, 8.28, 6.9], [9.62, 10.58, 3.41], [7.93, 6.03, 11.35], [1.71, 10.88, 0.27], [11.42, 1.13, 6.06], [7.56, 4.93, 2.19], [11.24, 10.62, 7.62], [3.39, 9.08, 4.67], [0.52, 3.61, 6.59], [6.05, 6.98, 5.35], [7.57, 2.3, 2.41], [1.65, 8.29, 11.35], [6.58, 1.26, 9.18], [6.11, 7.0, 1.56], [1.56, 5.87, 7.27], [1.53, 5.58, 11.2], [0.3, 3.15, 11.36], [9.59, 9.13, 8.25], [4.12, 2.44, 5.11], [9.52, 10.1, 6.08], [7.99, 0.75, 0.66], [8.04, 3.94, 4.56], [10.43, 5.26, 11.06], [5.68, 3.66, 3.56], [9.38, 4.83, 6.3], [5.68, 9.26, 4.16], [10.8, 8.76, 4.02], [11.35, 9.73, 10.26], [9.33, 2.68, 0.85], [5.18, 7.48, 7.77], [8.1, 3.18, 7.74], [5.65, 4.76, 0.38], [1.5, 10.55, 5.69], [6.78, 9.15, 6.71], [5.4, 3.01, 7.75], [3.72, 6.88, 0.36], [7.01, 5.57, 7.32], [4.0, 0.54, 9.3], [5.31, 8.9, 0.02], [2.76, 3.59, 7.91], [7.07, 8.16, 9.45], [4.5, 4.8, 9.43], [2.37, 10.01, 9.43], [1.49, 0.9, 2.49], [4.48, 5.23, 6.74], [9.74, 7.63, 10.34], [7.53, 10.24, 11.12], [6.85, 3.76, 9.85], [2.69, 7.06, 9.33], [0.25, 7.71, 8.62], [0.49, 4.35, 9.1], [1.84, 0.53, 7.84], [9.04, 5.5, 8.89], [1.21, 2.45, 4.29], [5.77, 0.23, 11.39], [8.12, 8.51, 4.55], [4.16, 8.54, 2.47]], "Si": [[1.39, 9.74, 10.7], [6.85, 5.69, 0.96], [8.4, 4.8, 7.59], [5.39, 4.01, 10.53], [0.75, 11.52, 6.77], [10.91, 2.35, 0.89], [7.28, 3.7, 3.17], [0.74, 11.43, 1.43], [6.17, 8.7, 8.15], [2.41, 6.92, 10.93], [0.1, 2.61, 5.44], [1.34, 4.35, 7.73], [5.24, 1.1, 10.13], [3.04, 11.12, 8.44], [4.79, 7.84, 1.13], [6.65, 8.5, 5.2], [1.7, 7.28, 8.04], [9.23, 6.1, 10.39], [4.25, 4.14, 7.93], [0.33, 4.62, 10.68], [6.79, 2.75, 8.57], [9.42, 9.45, 4.62], [6.39, 9.31, 10.43], [10.63, 8.57, 9.39], [5.68, 6.29, 6.77], [2.73, 9.55, 6.06]]}}, "density": {"method": "The volume that VASP's r²SCAN+rVV10 gave after the learned potential's quench.", "known_error": "It was 4% from the measured density (root mean square) in 45 oxide glasses and dense films.", "caution": "Some of these results are doubtful; see the notes after them.", "g_per_cm3": 1.99, "notes_on_the_results": {"caution": ["In this cell, 10% of the volume lies over 2.2 Å from any atom, where another cell of this glass has 4%. Such holes can put the density, the conductivity and the dielectric constants far under a dense film's."]}}, "thermal_conductivity": {"method": "Calculated by the harmonic theory of Allen and Feldman, in r²SCAN+rVV10 without spin, by our plane-wave PAW DFT code. That relaxed the cell's atoms again at its volume, to 0.003 eV/Å, and found its force constants by perturbation theory, at 500 eV and Γ. They were interpolated to 4×4×4 wavevectors, with the long-ranged forces of the Born charges. A mode's diffusivity sums its couplings to the others by the heat flux, and we gave that sum's delta function a Gaussian's standard deviation of 1.6 meV, which is four spacings of the lower half of the modes. The modes have Bose–Einstein statistics, and the structure is frozen at every temperature. Anharmonicity, the long free paths of sound waves, any electrons' heat and a film's interfaces are left out.", "known_error": "It usually reads low, and it failed its check on films. For about 55 bulk oxide glasses at room temperature, it gave a median 0.8 of the measured value, and 0.65 to 1.1 for eight in ten. About a quarter of those were measured as diffusivities, which we multiplied by our own heat capacities. For 19 oxide and nitride films the median was 0.8 too, but that range was 0.5 to 1.6, and it predicted the changes between one laboratory's films no better than assuming none. In–Zn and In–Ga–Zn oxides read 0.45 to 0.75, and no oxide of Hf or Zr could be checked. Other temperatures are nearly unchecked, and the cold values can be much lower still, as Si₃N₄'s was at 100 K.", "at_300_k_w_per_m_k": 0.703, "along_x_y_and_z_at_300_k_w_per_m_k": [0.669, 0.715, 0.727], "by_temperature_w_per_m_k": {"100 K": 0.355, "150 K": 0.488, "200 K": 0.582, "250 K": 0.651, "300 K": 0.703, "400 K": 0.777, "500 K": 0.824, "600 K": 0.855}}, "dielectric_response": {"method": "Perturbation theory in r²SCAN+rVV10 by our DFT code, on a shifted 2×2×2 mesh, with the ions' part from the harmonic modes at Γ. One soft mode can dominate that part in a cell.", "known_error": "These weren't themselves checked against measurements. In 356 oxide cells both constants were a median 2% above those of a method in VASP, whose static constant erred by about 25% against measured oxides. That one was 1.6 to 1.8 times too high for five of nine films with much La or Zr, and only 0.4 to 0.6 of the four highest measured constants, those of Nb₂O₅, SrTa₂O₆, LaLuO₃ and a bismuth borate.", "electronic_dielectric_constant": 2.04, "static_dielectric_constant": 3.41, "mean_born_charges_e": {"B": 2.09, "O": -1.53, "Si": 3.13}}, "notes_on_the_results": {"caution": ["In this cell, as last relaxed in r²SCAN+rVV10 by our DFT code, boron has only two neighbours within 2 Å at 1 of 8 sites. The learned potential's fast quench often leaves such atoms, which a real glass needn't have. In r²SCAN+rVV10, cells with them typically have a harmonic mode at 1,800 to 2,100 cm⁻¹, which cells without them lack."]}, "run_times": ["r²SCAN+rVV10 relaxation, perturbation theory with a field and Allen–Feldman sums in our DFT code (98 atoms): 473 s on 16 vCPUs (AMD EPYC)."]}